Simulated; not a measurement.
{"formula": "Cu2CdSnTe3Se", "space_group": "Cm", "property": "Seebeck coefficient against doping and temperature", "of": {"carriers": "holes"}, "method": {"name": "Boltzmann equation at a constant relaxation time, on HSE06's bands with spin–orbit coupling, as our own script fitted them to its levels and r²SCAN's", "program": "The DFT code and BoltzTraP2 26.3.1", "known_error": "In our tests on five undoped semimetals at 300 K, it had the wrong sign in two, and missed the measured coefficients by 8 to 79 μV/K, while it gave another, Fe₂VAl, a false gap of about 1 eV. In later tests with the DFT code on ScAs and WSi₂, whose bands overlap by over 1 eV, it had the right signs, and missed their small coefficients by up to 7 μV/K. In our tests on 16 doped crystals with gaps under 1 eV in r²SCAN, it missed 66 measured coefficients by 20 μV/K in the median, and nine in ten by under 70."}, "notes": ["BoltzTraP2 interpolated the bands from 376 k-points that symmetry leaves distinct, and misses further points near the edges by about 2 meV.", "The undoped values hang on the gap, and the coefficient above all on the assumption that electrons and holes have the same relaxation time. At 300 K they hold only for a perfect crystal, since a real one's defects can outnumber so few carriers.", "Each mass is that of one parabolic band with as many holes and the same conductivity or Seebeck coefficient. Those are of the holes alone, and count the undoped crystal's own among them.", "The values without an axis are for grains of all orientations side by side. In so low a symmetry the axes are the conductivity's principal ones, which are found anew at each doping and temperature.", "While one sign of carrier conducts, the coefficient depends on how the relaxation time changes with energy, and not on its length. The second set of values has scattering in proportion to the density of states, which in doped crystals missed measurements by more, nearly always falling short, and sometimes had the wrong sign.", "Doping only moves the Fermi level in the static crystal's bands, which is crude at 10²¹ per cm³. Phonon drag and polarons are left out, and whether the crystal can be so doped or so heated isn't calculated.", "The remaining notes are on the crystal's structure and ground state.", "r²SCAN+rVV10 puts Cu's and Ag's filled d levels too high, so such a compound's gap is typically 0.6 to 1.1 eV too narrow, and can close.", "With spin–orbit coupling a gap in r²SCAN+rVV10 is usually too narrow, so it needn't be nearer the real one than the gap without."], "caution": "Some of these results are doubtful; see the notes after them.", "values": {"net_doping_per_cm3": [1e+18, 1e+19, 1e+20, 1e+21], "seebeck_coefficient_microvolt_per_K": {"300 K": [405, 219, 97, 32], "600 K": [478, 336, 171, 65], "900 K": [-16, 360, 227, 96]}, "seebeck_coefficient_with_scattering_by_density_of_states_microvolt_per_K": {"300 K": [335, 150, 41, 7], "600 K": [300, 247, 96, 16], "900 K": [-244, 179, 141, 29]}, "seebeck_coefficient_by_axis_microvolt_per_K": {"best conducting": {"300 K": [388, 203, 89, 32], "600 K": [470, 324, 165, 65], "900 K": [-17, 355, 224, 96]}, "second": {"300 K": [423, 233, 99, 31], "600 K": [486, 343, 170, 63], "900 K": [20, 363, 224, 92]}, "third": {"300 K": [415, 229, 104, 33], "600 K": [479, 349, 181, 68], "900 K": [-56, 363, 237, 100]}}, "conductivity_over_relaxation_time_1e18_per_ohm_m_s": {"300 K": [0.068, 0.64, 5.0, 41], "600 K": [0.058, 0.54, 4.9, 40], "900 K": [0.22, 0.52, 4.6, 39]}, "conductivity_over_relaxation_time_by_axis_1e18_per_ohm_m_s": {"best conducting": {"300 K": [0.096, 0.88, 5.9, 48], "600 K": [0.072, 0.67, 5.7, 47], "900 K": [0.26, 0.62, 5.4, 45]}, "second": {"300 K": [0.062, 0.62, 5.5, 40], "600 K": [0.059, 0.56, 5.2, 40], "900 K": [0.22, 0.54, 4.9, 39]}, "third": {"300 K": [0.044, 0.43, 3.7, 35], "600 K": [0.042, 0.39, 3.7, 34], "900 K": [0.19, 0.4, 3.7, 33]}}, "undoped_seebeck_coefficient_microvolt_per_K": {"300 K": -333, "600 K": -208, "900 K": -144}, "undoped_seebeck_coefficient_with_scattering_by_density_of_states_microvolt_per_K": {"300 K": -675, "600 K": -396, "900 K": -282}, "undoped_seebeck_coefficient_by_axis_microvolt_per_K": {"best conducting": {"300 K": -240, "600 K": -197, "900 K": -147}, "second": {"300 K": -346, "600 K": -174, "900 K": -109}, "third": {"300 K": -461, "600 K": -261, "900 K": -179}}, "undoped_conductivity_over_relaxation_time_1e18_per_ohm_m_s": {"300 K": 6.1e-05, "600 K": 0.025, "900 K": 0.24}, "undoped_conductivity_over_relaxation_time_by_axis_1e18_per_ohm_m_s": {"best conducting": {"300 K": 7.5e-05, "600 K": 0.029, "900 K": 0.28}, "second": {"300 K": 5.9e-05, "600 K": 0.024, "900 K": 0.23}, "third": {"300 K": 4.9e-05, "600 K": 0.021, "900 K": 0.21}}, "undoped_carriers_of_each_sign_per_cm3": {"300 K": 290000000000000.0, "600 K": 1.3e+17, "900 K": 1.5e+18}, "fermi_level_below_the_valence_band_top_eV": {"300 K": [-0.06, 0.01, 0.12, 0.4], "600 K": [-0.18, -0.06, 0.09, 0.39], "900 K": [-0.28, -0.15, 0.05, 0.37]}, "conductivity_mass_in_electron_masses": {"300 K": [0.42, 0.44, 0.56, 0.69], "600 K": [0.52, 0.52, 0.58, 0.7], "900 K": [0.58, 0.58, 0.61, 0.73]}, "seebeck_mass_in_electron_masses": {"300 K": [0.5, 0.52, 0.74, 1.1], "600 K": [0.67, 0.68, 0.8, 1.1], "900 K": [0.8, 0.81, 0.87, 1.1]}, "highest_power_factor_over_relaxation_time_1e10_W_per_m_K2_s": {"300 K": 5.1, "600 K": 17, "900 K": 36}, "doping_at_that_power_factor_per_cm3": {"300 K": 2e+20, "600 K": 1e+21, "900 K": 1e+21}, "seebeck_coefficient_at_that_power_factor_microvolt_per_K": {"300 K": 76, "600 K": 65, "900 K": 96}, "with_a_coefficient_of_at_least_100_microvolt_per_K": {"highest_power_factor_over_relaxation_time_1e10_W_per_m_K2_s": {"300 K": 4.6, "600 K": 17, "900 K": 35}, "doping_at_that_power_factor_per_cm3": {"300 K": 9e+19, "600 K": 4e+20, "900 K": 9e+20}, "seebeck_coefficient_at_that_power_factor_microvolt_per_K": {"300 K": 100, "600 K": 101, "900 K": 100}}, "gap_of_these_bands_eV": 0.51}, "structure": {"cell": {"a": 8.645, "b": 8.661, "c": 7.406, "beta": 125.35}, "sites": [["Cu", "4b", 0, 0.2374, 0], ["Cd", "2a", 0.4826, 0, 0.478], ["Sn", "2a", 0.0055, 0, 0.483], ["Te", "2a", 0.6099, 0, 0.2022], ["Te", "4b", 0.1379, 0.2489, 0.7732], ["Se", "2a", 0.1045, 0, 0.2104]], "relaxed_in": "r²SCAN+rVV10", "starting_structure": "a calculated one from the Open Quantum Materials Database"}, "ground_state": {"method": "r²SCAN+rVV10", "program": "dft", "energy_above_hull_meV_per_atom": 25, "magnetic_order": "none"}, "notes_on_the_results": {"notes": ["The bands are r²SCAN's, corrected by a fit to HSE06's own levels at 50 k-points. Near the edges the fit misses a point that is left out of it by about 12 meV, on average.", "The bands have a gap of 0.51 eV, against a gap of 0.02 eV in r²SCAN with spin–orbit coupling. HSE06 was made self-consistent on a thin k-mesh, which can widen a narrow gap by about 0.05 eV.", "Within 0.3 eV of their top, the valence bands have maxima at Γ (one valley) and at Γ (one valley, 0.06 eV lower).", "The undoped crystal's own electrons and holes change the coefficient by 10 μV/K or more up to 10¹⁸ per cm³ at 600 K and up to 10¹⁹ at 900 K, and the second set's often at heavier doping and lower temperature too. Those values, of which some even have their sign reversed, hang on the gap, and on giving electrons and holes the same relaxation time.", "The highest power factor is sought among the dopings of 10¹⁷ to 10²¹ per cm³ that give the coefficient the carriers' own sign, and leave the Fermi level within 0.5 eV of the gap. At 600 and 900 K it is still rising at one of those limits. At 300, 600 and 900 K its coefficient is under 100 μV/K in size, so the carriers' own conduction of heat would leave a poor thermoelectric."]}, "run_times": {"this_property": ["r²SCAN single point, 2 runs (8 atoms): 10 s (45 k-points) and 27 s (180 k-points) on 4 vCPUs.", "r²SCAN single point with band energies (8 atoms, 5×5×5 k-mesh, bands at 194 k-points): 20 s on 16 vCPUs (AMD EPYC).", "r²SCAN single point with band energies, 2 runs (8 atoms, 5×5×5 k-mesh): 19 s (bands at 9 k-points) and 22 s (bands at 10 k-points) on 4 vCPUs (AMD EPYC).", "r²SCAN+SOC single point with band energies, 10 runs (8 atoms, 75 k-points): from 21 s (bands at 10 k-points) to 62 s (bands at 70 k-points) on 16 vCPUs (AMD EPYC), summing to 6.8 min.", "Gaussian-process model of a hybrid's correction to the bands, 4 runs: 1 to 2 s each on 4 vCPUs (AMD EPYC), summing to 7 s.", "HSE06+SOC single point with band energies, 3 runs (8 atoms, 16 k-points, light settings): from 4.0 min to 4.8 min (both of those: bands at 12 k-points) on 16 vCPUs (AMD EPYC), summing to 13 min.", "BoltzTraP2, band interpolation and Boltzmann transport (8 atoms, 8 bands, 376 irreducible k-points): 17 s on 4 vCPUs (AMD EPYC).", "BoltzTraP2, band interpolation and search for valleys (8 atoms, 8 bands, 376 irreducible k-points): 15 s on 4 vCPUs (AMD EPYC).", "Together these used 5.6 vCPU-hours."]}}